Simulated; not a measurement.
{"formula": "MnInTiS3", "space_group": "Cmcm", "property": "plasma frequency and Fermi velocity", "method": {"name": "r²SCAN", "program": "The DFT code and BoltzTraP2 26.3.1", "known_error": "In our tests on 28 metals, its plasma frequencies missed the measured ones by 13% in the median and were mostly too high, most of all in the magnets Fe and FeSn, at 1.7 and 2.6 times the measured."}, "notes": ["BoltzTraP2 interpolated the bands from 3798 irreducible k-points. The sums over the Fermi surface are at 300 K, without spin–orbit coupling. The plasma frequency is Drude's, unscreened. All electrons are taken to have one mean free path λ, which isn't calculated. Correlations that make electrons heavier are left out.", "These are the figures of the magnetic order that is given, and can change much with that order.", "The remaining notes are on the crystal's structure and ground state.", "Without a U, r²SCAN can turn an insulating sulfide or selenide with moments into a metal, as r²SCAN did GaV₄S₈ in our tests, though most such metals had no gap in HSE06 either.", "r²SCAN can give a metal moments that are too large, or that the real one lacks, and can choose the wrong order."], "values": {"plasma_frequency_eV": 1.94, "rms_fermi_velocity_1e5_m_per_s": 2.83, "resistivity_times_mean_free_path_1e-16_ohm_m2": 40.3, "lowest_plasma_frequency_eV": 0.87, "highest_plasma_frequency_eV": 2.35, "resistivity_times_mean_free_path_along_best_axis_1e-16_ohm_m2": 28.5, "resistivity_times_mean_free_path_along_worst_axis_1e-16_ohm_m2": 154}, "structure": {"cell": {"a": 3.571, "b": 13.291, "c": 9.84}, "sites": [["Mn", "4c", 0, 0.4142, 0.25], ["In", "4c", 0, 0.7196, 0.25], ["Ti", "4a", 0, 0, 0], ["S", "4c", 0, 0.0399, 0.25], ["S", "8f", 0, 0.3713, 0.0209]], "relaxed_in": "r²SCAN", "starting_structure": "a calculated one from the Open Quantum Materials Database"}, "ground_state": {"method": "r²SCAN", "program": "dft", "energy_above_hull_meV_per_atom": 97, "magnetic_order": "antiferromagnetic"}, "notes_on_the_results": {"notes": ["The plasma frequency is 2.35 eV along c, 2.24 along a and 0.87 along b, with a root mean square of 1.94. On their own k-mesh, these sums have 0.35 states per eV and atom at the Fermi level.", "The resistivity times λ is 28.5 × 10⁻¹⁶ Ω m² along c, 30.3 along a and 154 along b, with a harmonic mean of 40.3."]}, "run_times": {"this_property": ["r²SCAN single point with band energies, 23 runs (24 atoms, 192 k-points, spin-polarised): from 31 s (bands at 40 k-points) to 3.0 min (bands at 320 k-points) on 16 vCPUs (AMD EPYC), summing to 37 min.", "BoltzTraP2, band interpolation and Boltzmann transport, 5 runs (24 atoms, 12 bands): from 3 s (40 irreducible k-points) to 12 s (1,428 irreducible k-points) on 4 vCPUs (Intel Xeon), summing to 28 s.", "BoltzTraP2, band interpolation and Boltzmann transport (24 atoms, 12 bands, 3,798 irreducible k-points): 55 s on 32 vCPUs (Intel Xeon).", "Together these used 11 vCPU-hours."]}}